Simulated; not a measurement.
{"formula": "Mg3CuZn2", "space_group": "Cmcm", "property": "optical response and colour of a metal", "method": {"name": "r²SCAN", "program": "dft", "known_error": "In our tests on 21 metals, its reflectance near 633 nm missed the measured one by 4 percentage points in the median, but by 19 to 28 in copper, TiN and AuAl₂, and in an earlier test by 38 in VN."}, "notes": ["The spectrum is that of independent particles, without local fields or spin–orbit coupling. The free electrons' damping isn't calculated, but taken as 0.1 eV. The transitions between bands are smeared by 0.1 eV, and their lifetimes, which would smooth peaks and dips, are left out.", "A reflectance is a flat surface's at normal incidence, and the colour is that of its mirror reflection in daylight. They and ε are means over polarisations. The film is free-standing and has that mean ε, and the sunlight is AM1.5G. The sphere is far smaller than the wavelength, and a value for a range is a mean over photon energy.", "The lowest plasmon is taken as the first energy at which ε₁ rises through zero with an ε₂ under 2, or under 5 if that zero is sharp. The strongest peak of energy loss can lie far higher. Over 8 eV ε₁ often grazes zero, so the plasmon can be many eV wide, and another zero could have counted. Its energy hasn't been tested against measurement."], "values": {"unscreened_plasma_energy_of_free_electrons_eV": 6.32, "least_unscreened_plasma_energy_over_polarisations_eV": 5.6, "polarisation_of_plasmon_and_onset": "along b", "lowest_plasmon_eV": 11.99, "interband_onset_eV": null, "reflectance_percent": {"450 nm": 83, "550 nm": 80, "633 nm": 81, "650 nm": 82}, "permittivity_at_633_nm": {"ε1": -27, "ε2": 20}, "interband_ε2": {"0.5 eV": 122, "0.75 eV": 91, "1 eV": 75, "1.25 eV": 52, "1.5 eV": 35, "2 eV": 18, "3 eV": 5.8, "5 eV": 1.9}, "plasmonic_quality_−ε1/ε2_at_633_nm": 1.4, "colour_CIELAB": {"L*": 92, "a*": 1, "b*": -1, "C*": 2}, "sunlight_absorbed_by_an_opaque_piece_percent": 18, "daylight_through_a_10_nm_film_percent": 18, "width_of_hyperbolic_range_eV": 0.0, "absorption_of_a_small_sphere_in_water_um2_per_um3": {"400 to 700 nm": 7.6, "700 to 1350 nm": 1.8}, "mean_interband_ε2_from_800_to_2500_nm": 72}, "structure": {"cell": {"a": 8.162, "b": 9.92, "c": 5.106}, "sites": [["Mg", "4c", 0, 0.0784, 0.25], ["Mg", "8g", 0.1729, 0.7696, 0.25], ["Cu", "4c", 0, 0.3362, 0.25], ["Zn", "8e", 0.3238, 0, 0]], "relaxed_in": "r²SCAN", "starting_structure": "a calculated one from the Alexandria database"}, "ground_state": {"method": "r²SCAN", "program": "dft", "energy_above_hull_meV_per_atom": 92, "magnetic_order": "none"}, "notes_on_the_results": {"notes": ["The free electrons' plasma energy is 6.32 eV (6.6 along a, 6.7 along b and 5.6 along c). The plasmon is given for light polarised along b, where the crystal conducts best. With the transitions between bands, the lowest plasmon lies at 11.99 eV, where that polarisation's ε₁ rises through zero and ε₂, with the free electrons' part, is 0.48.", "For light polarised along b, the ε₂ of the transitions between bands is already over 1 at 0.3 eV, the lowest energy that is looked at, so no onset is given. A clear window, in which it stays under 1 just above the plasmon, is looked for only where the plasmon lies under 5 eV.", "At 633 nm, depending on the polarisation, it reflects 79% along a, 82% along b and 83% along c, a contrast of 4 points.", "The absorption of a small sphere of it in water has no strong, clear peak between 0.5 and 5 eV, but rises to 211 μm² per μm³ by 5 eV. The sphere's plasmon needs ε₁ near −3.5 and a small ε₂."]}, "run_times": {"this_property": ["r²SCAN single point with independent-particle optics (12 atoms, 288 k-points, 144-point k-mesh for the optics, 138 bands, k·p interpolation between the k-points): 3.8 min on 4 vCPUs (Intel Xeon)."]}}